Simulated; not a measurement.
{"formula": "Mn2CoAl", "space_group": "F-43m", "property": "magnetocrystalline anisotropy and orbital moments", "method": {"name": "r²SCAN with spin–orbit coupling, by second variation with a local stand-in for r²SCAN's exchange–correlation kernel in the spins' response", "program": "dft", "known_error": "We haven't tested its orbital moments against measurements."}, "notes": ["Orbital moments are means over a site's atoms, within atomic spheres, in second variation, and positive where parallel to the atom's spin.", "The finest k-mesh has 729 points, with 41 empty bands and a smearing of 0.1 eV.", "The remaining notes are on the crystal's structure and ground state.", "A real form can lie above another if it is made at high pressure or temperature. DFT can also misrank two forms, as r²SCAN puts rutile above anatase, and hcp Co above bcc.", "r²SCAN puts the magnetic metals Cr, Fe and Co too low in energy beside many of their compounds, so one that has been made can seem unstable, most of all where that element is among its competing phases.", "r²SCAN can give a metal moments that are too large, or that the real one lacks, and can choose the wrong order.", "r²SCAN's large moments on Mn made several metals' volumes over 5% too large in our tests."], "caution": "The crystal's structure or ground state is in some doubt; see the notes after the results.", "values": {"anisotropy_constant_MJ_per_m3": null, "spin_magnetisation_T": 0.46, "orbital_moments_μB": {"spins along a": {"Mn1": 0.016, "Mn2": 0.006, "Co": 0.044, "Al": -0.002}}}, "measured": ["Measured: saturation moment per atom 0.5 μB (inverse Heusler).", "Measured: saturation moment per atom 0.487 μB (inverse Heusler, arc-melted)."], "structure": {"cell": {"a": 5.837}, "sites": [["Mn", "4a", 0, 0, 0], ["Mn", "4c", 0.25, 0.25, 0.25], ["Co", "4b", 0.5, 0.5, 0.5], ["Al", "4d", 0.75, 0.75, 0.75]], "relaxed_in": "r²SCAN", "starting_structure": "a calculated one from the Materials Project"}, "ground_state": {"method": "r²SCAN", "program": "dft", "energy_above_hull_meV_per_atom": 29, "magnetic_order": "ferrimagnetic"}, "notes_on_the_results": {"notes": ["In the calculated order, spins are opposed in all of the Mn1–Mn2 pairs at 2.53 Å and in all of the Co–Mn1 pairs at 2.92 Å. An element's sites are numbered as they come in the structure. The real crystal's pattern can be another.", "Spin–orbit coupling is added to the collinear state by second variation. In r²SCAN the spin moments within atomic spheres are Mn1 −2.79, Mn2 3.37, Co 1.47 μB.", "The crystal and its order are cubic, so to second order in the coupling no direction is favoured. The fourth-order constant that is left isn't calculated. In a metal it is usually some hundredths of a MJ/m³, but can be much more where an atom has a large orbital moment.", "The remaining notes are on the crystal's structure and ground state.", "The crystal lies 29 meV per atom above another structure of this formula, one from our own calculations in space group Fm-3m."]}, "run_times": {"this_property": ["r²SCAN single point with force-theorem magnetic anisotropy (4 atoms, 9×9×9 k-mesh, spin-polarised): 19 s on 4 vCPUs (AMD EPYC)."]}}